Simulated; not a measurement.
{"formula": "Li8Zn2Ge3", "space_group": "R-3c", "property": "orbital make-up of the electronic states", "method": {"name": "r²SCAN, with Löwdin's projections of the states", "program": "our DFT code", "known_error": "In our tests on 61 crystals, our DFT code and VASP agreed within 0.05 eV on a centre and 1 point on a share nine times in ten, but another choice of orbitals often changes a share by 10 to 60% of itself, and typically moves a centre by 0.1 eV, or by 0.3 for an early metal's d and 0.7 for a metal's p."}, "notes": ["Our DFT code projects the states on free atoms' orbitals, made orthogonal by Löwdin's method, and our own script averages over energy, so counts and shares are approximate.", "A shell's centre is the mean energy of the middle 80% of its filled states, over all its element's atoms, and its marks are the means around their 10% and 90% points. Its count includes its share of the bonds, so a formally empty shell has one too.", "In our tests against measurement (in arXiv:1505.05245 and arXiv:2007.11150), r²SCAN put the d states of Zn and Cd 1.6 to 3.2 eV too high.", "Energies are from the Fermi level, and states are counted down to −17 eV. A shell may have gaps between its marks, so its centre is a mean and needn't be a level. Weight in a distant band can pull a mark far out, and the centre too.", "Densities of states are of both spins, and are converged to about 5%, except beside narrow peaks and in dips. Those at the Fermi level are averaged over about 0.1 eV, so beside a steep edge they take in its tail.", "The rest of the states lies in shells that aren't named, such as most elements' outer s, or in no orbital, as between the atoms. Most metals' empty p shells aren't projected on, so their neighbours' counts and shares take in part of that weight.", "The remaining notes are on the crystal's structure and ground state.", "A measured crystal that otherwise matches it is reported with a distortion to a lower symmetry, which the calculated one lacks."], "values": {"filled_shells": {"Zn 3d": {"electrons_per_atom": 10.0, "centre_eV": -7.68, "lower_mark_eV": -7.9, "upper_mark_eV": -7.4}, "Ge 4s": {"electrons_per_atom": 1.6, "centre_eV": -8.58, "lower_mark_eV": -9.7, "upper_mark_eV": -4.4}, "Ge 4p": {"electrons_per_atom": 4.3, "centre_eV": -2.31, "lower_mark_eV": -4.6, "upper_mark_eV": -0.9}}, "states_at_the_fermi_level_per_eV_per_atom": 0.098, "mean_states_per_eV_per_atom_in_ranges_from_the_fermi_level": {"−1.5 to 0 eV": 0.22, "−0.3 to 0 eV": 0.098, "0 to 0.3 eV": 0.094, "0 to 1.5 eV": 0.14}, "shares_at_the_fermi_level_percent": {"Ge 4p": 61, "Zn 3d": 1, "Ge 4s": 1, "the rest": 37}, "states_at_the_fermi_level_per_eV_per_atom_of_its_element": {"Zn 3d": 0.008, "Ge 4s": 0.003, "Ge 4p": 0.26}}, "structure": {"cell": {"a": 7.485, "c": 24.273}, "sites": [["Li", "12c", 0, 0, 0.1998], ["Li", "36f", 0.0041, 0.3547, 0.1959], ["Zn", "12c", 0, 0, 0.082], ["Ge", "18e", 0.6741, 0, 0.25]], "relaxed_in": "r²SCAN", "starting_structure": "a measured one from the Crystallography Open Database"}, "ground_state": {"method": "r²SCAN", "program": "our DFT code", "energy_above_hull_meV_per_atom": 0, "magnetic_order": "none"}, "notes_on_the_results": {"notes": ["Within 1.5 eV of the Fermi level the density of states, per eV and atom and averaged over about 0.1 eV, is highest (0.45) at −1.40 eV. Within 1.5 eV of the Fermi level it is lowest (0.067) at +0.35 eV.", "The remaining notes are on the crystal's structure and ground state.", "The crystal's relaxation began in space group R3c with 26 atoms in the primitive cell, and ended within 0.03 Å of the higher symmetry of space group R-3c."]}, "run_times": {"this_property": ["Our DFT code, r²SCAN single point with density of states (26 atoms, 6×6×6 k-mesh, 11×11×11 k-mesh for the density of states): 49 s on 16 vCPUs (AMD EPYC)."]}}